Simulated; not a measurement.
{"formula": "Ba3(BO3)As", "space_group": "P6_3/mmc", "property": "infrared spectrum", "method": {"name": "r²SCAN, from the harmonic vibrations at Γ and the Born charges", "program": "dft", "known_error": "In our tests of r²SCAN on 200 measured infrared and Raman lines of 41 crystals, half of the frequencies were within 1.6% and nine in ten within 7%, soft ones worst, but no intensity was compared with a measurement."}, "notes": ["The lines are at their harmonic, transverse frequencies. Stability away from Γ wasn't calculated. Intensities are areas, averaged over directions and for a mole of the formula as it's written. A relative one has the largest as 100, and is null where symmetry forbids the line. Brackets give the direction of the field that is absorbed. Only the main shares of the kinetic energy are given. A line with no motion named may still stretch bonds.", "The remaining notes are on the crystal's structure and ground state.", "The gap in r²SCAN is typically 20 to 30% too narrow, by our tests."], "structure": {"cell": {"a": 5.535, "c": 13.911}, "sites": [["Ba", "2b", 0, 0, 0.25], ["Ba", "4f", "1/3", "2/3", 0.6021], ["B", "2c", "1/3", "2/3", 0.25], ["As", "2a", 0, 0, 0], ["O", "6h", 0.4781, 0.9562, 0.25]], "relaxed_in": "r²SCAN", "starting_structure": "a measured one from the Crystallography Open Database"}, "values": {"infrared_active_lines": 9, "strongest_line_cm-1": 1197, "its_intensity_km_per_mol": 3608, "total_intensity_km_per_mol": 5905, "highest_polar_longitudinal_frequency_cm-1": 1240, "lines": [{"frequency_cm-1": 47, "symmetry": "E2g", "relative_intensity": null, "raman_active": true, "kinetic_energy": "Ba 86%"}, {"frequency_cm-1": 57, "symmetry": "E2u", "relative_intensity": null, "raman_active": false, "kinetic_energy": "Ba 71%, As 29%"}, {"frequency_cm-1": 60, "symmetry": "B1g", "relative_intensity": null, "raman_active": false, "kinetic_energy": "Ba 83%"}, {"frequency_cm-1": 81, "symmetry": "E1g", "relative_intensity": null, "raman_active": true, "kinetic_energy": "Ba 100%"}, {"frequency_cm-1": 86, "symmetry": "A2u (∥ c)", "relative_intensity": 0, "raman_active": false, "kinetic_energy": "Ba 99%"}, {"frequency_cm-1": 93, "symmetry": "B1g", "relative_intensity": null, "raman_active": false, "kinetic_energy": "Ba 100%"}, {"frequency_cm-1": 95, "symmetry": "E1u (⊥ c)", "relative_intensity": 3, "raman_active": false, "kinetic_energy": "As 66%, Ba 29%"}, {"frequency_cm-1": 97, "symmetry": "E2u", "relative_intensity": null, "raman_active": false, "kinetic_energy": "As 68%, Ba 29%"}, {"frequency_cm-1": 101, "symmetry": "B2u", "relative_intensity": null, "raman_active": false, "kinetic_energy": "Ba 68%, As 32%"}, {"frequency_cm-1": 106, "symmetry": "E1u (⊥ c)", "relative_intensity": 8, "raman_active": false, "kinetic_energy": "Ba 76%, As 20%"}, {"frequency_cm-1": 107, "symmetry": "E2g", "relative_intensity": null, "raman_active": true, "kinetic_energy": "Ba 95%"}, {"frequency_cm-1": 110, "symmetry": "A2u (∥ c)", "relative_intensity": 9, "raman_active": false, "kinetic_energy": "As 77%, Ba 20%"}, {"frequency_cm-1": 128, "symmetry": "A1g", "relative_intensity": null, "raman_active": true, "kinetic_energy": "Ba 100%"}, {"frequency_cm-1": 155, "symmetry": "B2u", "relative_intensity": null, "raman_active": false, "kinetic_energy": "As 68%, Ba 32%"}, {"frequency_cm-1": 179, "symmetry": "E2u", "relative_intensity": null, "raman_active": false, "kinetic_energy": "O 96%", "motion": "turns BO₃ groups"}, {"frequency_cm-1": 179, "symmetry": "E1g", "relative_intensity": null, "raman_active": true, "kinetic_energy": "O 100%", "motion": "turns BO₃ groups"}, {"frequency_cm-1": 192, "symmetry": "A2u (∥ c)", "relative_intensity": 9, "raman_active": false, "kinetic_energy": "O 67%, B 18%", "motion": "shifts BO₃ groups"}, {"frequency_cm-1": 197, "symmetry": "E1u (⊥ c)", "relative_intensity": 25, "raman_active": false, "kinetic_energy": "O 68%, Ba 19%", "motion": "shifts BO₃ groups"}, {"frequency_cm-1": 197, "symmetry": "E2g", "relative_intensity": null, "raman_active": true, "kinetic_energy": "O 68%, Ba 19%", "motion": "shifts BO₃ groups"}, {"frequency_cm-1": 211, "symmetry": "B1u", "relative_intensity": null, "raman_active": false, "kinetic_energy": "O 100%", "motion": "turns BO₃ groups"}, {"frequency_cm-1": 211, "symmetry": "A2g", "relative_intensity": null, "raman_active": false, "kinetic_energy": "O 100%", "motion": "turns BO₃ groups"}, {"frequency_cm-1": 257, "symmetry": "B1g", "relative_intensity": null, "raman_active": false, "kinetic_energy": "O 63%, B 20%, Ba 17%", "motion": "shifts BO₃ groups"}, {"frequency_cm-1": 573, "symmetry": "E1u (⊥ c)", "relative_intensity": 3, "raman_active": false, "kinetic_energy": "O 92%", "motion": "bends BO₃ groups"}, {"frequency_cm-1": 573, "symmetry": "E2g", "relative_intensity": null, "raman_active": true, "kinetic_energy": "O 92%", "motion": "bends BO₃ groups"}, {"frequency_cm-1": 732, "symmetry": "A2u (∥ c)", "relative_intensity": 6, "raman_active": false, "kinetic_energy": "B 80%, O 20%", "motion": "bends BO₃ groups"}, {"frequency_cm-1": 742, "symmetry": "B1g", "relative_intensity": null, "raman_active": false, "kinetic_energy": "B 77%, O 23%", "motion": "bends BO₃ groups"}, {"frequency_cm-1": 904, "symmetry": "B2u", "relative_intensity": null, "raman_active": false, "kinetic_energy": "O 100%", "motion": "stretches B–O symmetrically"}, {"frequency_cm-1": 904, "symmetry": "A1g", "relative_intensity": null, "raman_active": true, "kinetic_energy": "O 100%", "motion": "stretches B–O symmetrically"}, {"frequency_cm-1": 1197, "symmetry": "E1u (⊥ c)", "relative_intensity": 100, "raman_active": false, "kinetic_energy": "B 76%, O 24%", "motion": "stretches B–O antisymmetrically"}, {"frequency_cm-1": 1197, "symmetry": "E2g", "relative_intensity": null, "raman_active": true, "kinetic_energy": "B 76%, O 24%", "motion": "stretches B–O antisymmetrically"}]}, "ground_state": {"method": "r²SCAN", "program": "dft", "energy_above_hull_meV_per_atom": 0, "magnetic_order": "none"}, "notes_on_the_results": {"notes": ["By symmetry, the optical modes are 2A1g + 2E1g + 5E2g, seen in Raman spectra alone; 4A2u + 5E1u, seen in infrared spectra alone; and A2g + 4B1g + B1u + 3B2u + 3E2u, seen in neither.", "The Born charges, as means over directions and each element's atoms, are 2.53 for Ba, 2.37 for B, −2.93 for As and −2.35 for O."]}, "run_times": {"this_property": ["r²SCAN DFPT Γ-point phonons, permittivity and Born charges with their ground state (16 atoms, 50 k-points, 256-point k-mesh for the field's response in a reduced basis): 9.7 min on 16 vCPUs (AMD EPYC)."]}}